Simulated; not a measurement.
{"formula": "BeGeN2", "space_group": "I-42d", "property": "Seebeck coefficient against doping and temperature", "of": {"carriers": "holes"}, "method": {"name": "Boltzmann equation at a constant relaxation time, on HSE06's bands with spin–orbit coupling, as our own script fitted them to its levels and r²SCAN's", "program": "The DFT code and BoltzTraP2 26.3.1", "known_error": "In our only tests with gaps over 1 eV in r²SCAN, on three oxides and TiCoSb, whose gaps reach 2.2 eV, it fell short of all 14 measured coefficients, typically by a third."}, "notes": ["BoltzTraP2 interpolated the bands from 377 k-points that symmetry leaves distinct, and misses further points near the edges by about 1 meV.", "Each mass is that of one parabolic band with as many holes and the same conductivity or Seebeck coefficient.", "The values without an axis are for grains of all orientations side by side.", "While one sign of carrier conducts, the coefficient depends on how the relaxation time changes with energy, and not on its length. The second set of values has scattering in proportion to the density of states, which in doped crystals missed measurements by more, nearly always falling short, and sometimes had the wrong sign.", "Doping only moves the Fermi level in the static crystal's bands, which is crude at 10²¹ per cm³. Phonon drag and polarons are left out, and whether the crystal can be so doped or so heated isn't calculated.", "The remaining notes are on the crystal's structure and ground state.", "The gap in r²SCAN is typically 20 to 30% too narrow, by our tests."], "caution": "Some of these results are doubtful; see the notes after them.", "values": {"net_doping_per_cm3": [1e+18, 1e+19, 1e+20, 1e+21], "seebeck_coefficient_microvolt_per_K": {"300 K": [601, 404, 220, 81], "600 K": [709, 511, 316, 140], "900 K": [765, 567, 370, 184]}, "seebeck_coefficient_with_scattering_by_density_of_states_microvolt_per_K": {"300 K": [510, 316, 148, 54], "600 K": [636, 439, 250, 101], "900 K": [703, 505, 311, 139]}, "seebeck_coefficient_by_axis_microvolt_per_K": {"a": {"300 K": [598, 401, 217, 81], "600 K": [706, 508, 314, 140], "900 K": [764, 566, 369, 184]}, "c": {"300 K": [608, 411, 228, 82], "600 K": [714, 516, 320, 141], "900 K": [767, 569, 372, 184]}}, "conductivity_over_relaxation_time_1e18_per_ohm_m_s": {"300 K": [0.034, 0.34, 3.3, 32], "600 K": [0.032, 0.32, 3.2, 31], "900 K": [0.031, 0.31, 3.1, 31]}, "conductivity_over_relaxation_time_by_axis_1e18_per_ohm_m_s": {"a": {"300 K": [0.035, 0.35, 3.4, 32], "600 K": [0.033, 0.33, 3.3, 32], "900 K": [0.032, 0.32, 3.2, 31]}, "c": {"300 K": [0.03, 0.3, 3.0, 31], "600 K": [0.031, 0.31, 3.1, 31], "900 K": [0.03, 0.3, 3.0, 30]}}, "fermi_level_below_the_valence_band_top_eV": {"300 K": [-0.1, -0.04, 0.02, 0.15], "600 K": [-0.28, -0.16, -0.03, 0.13], "900 K": [-0.48, -0.3, -0.11, 0.1]}, "conductivity_mass_in_electron_masses": {"300 K": [0.84, 0.84, 0.86, 0.89], "600 K": [0.88, 0.88, 0.88, 0.9], "900 K": [0.9, 0.9, 0.9, 0.92]}, "seebeck_mass_in_electron_masses": {"300 K": [2.3, 2.3, 2.5, 2.8], "600 K": [2.6, 2.7, 2.7, 2.8], "900 K": [2.7, 2.7, 2.7, 2.8]}, "highest_power_factor_over_relaxation_time_1e10_W_per_m_K2_s": {"300 K": 22, "600 K": 62, "900 K": 100}, "doping_at_that_power_factor_per_cm3": {"300 K": 6e+20, "600 K": 1e+21, "900 K": 1e+21}, "seebeck_coefficient_at_that_power_factor_microvolt_per_K": {"300 K": 111, "600 K": 140, "900 K": 184}, "gap_of_these_bands_eV": 4.45}, "structure": {"cell": {"a": 4.177, "c": 8.429}, "sites": [["Be", "4a", 0, 0, 0], ["Ge", "4b", 0, 0, 0.5], ["N", "8d", 0.2321, 0.25, 0.125]], "relaxed_in": "r²SCAN", "starting_structure": "a calculated one from the Alexandria database"}, "ground_state": {"method": "r²SCAN", "program": "dft", "energy_above_hull_meV_per_atom": 0, "magnetic_order": "none"}, "notes_on_the_results": {"notes": ["The bands are r²SCAN's, corrected by a fit to HSE06's own levels at 60 k-points. Near the edges the fit misses a point that is left out of it by about 1 meV, on average.", "The bands have a gap of 4.45 eV, against a gap of 3.79 eV in r²SCAN with spin–orbit coupling.", "Within 0.3 eV of their top, the valence bands have maxima at Γ (one valley, shared by 2 bands) and at Γ (one valley, 0.09 eV lower).", "The highest power factor is sought among the dopings of 10¹⁷ to 10²¹ per cm³ that give the coefficient the carriers' own sign, and leave the Fermi level within 0.5 eV of the gap. At 600 and 900 K it is still rising at one of those limits."]}, "run_times": {"this_property": ["r²SCAN+SOC single point with band energies, 3 runs (8 atoms, 128 k-points): from 9 s (bands at 66 k-points) to 18 s (bands at 194 k-points) on 16 vCPUs (AMD EPYC), summing to 39 s.", "r²SCAN+SOC single point with band energies (8 atoms, 128 k-points, bands at 12 k-points): 10 s on 4 vCPUs (AMD EPYC).", "Gaussian-process model of a hybrid's correction to the bands, 3 runs: 2 s each on 4 vCPUs (AMD EPYC), summing to 6 s.", "HSE06+SOC single point with band energies, 2 runs (8 atoms, 75 k-points, light settings): 35 s (bands at 20 k-points) and 36 s (bands at 28 k-points) on 16 vCPUs (AMD EPYC).", "BoltzTraP2, band interpolation and Boltzmann transport (8 atoms, 12 bands, 377 irreducible k-points): 9 s on 4 vCPUs (AMD EPYC).", "BoltzTraP2, band interpolation and search for valleys (8 atoms, 12 bands, 377 irreducible k-points): 5 s on 4 vCPUs (AMD EPYC).", "Together these used 31 vCPU-minutes."]}}